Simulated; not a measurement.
{"step": "CFCOH* → CFCO* + H*", "face": "Rh(211)", "about": "Part of a network of reactions for the thermal atomic layer deposition of Rh on itself. The slab was cut from the crystal at rev-vdW-DF2's lattice (a = 3.811 Å), and is 8.4 Å thick, with its lowest 50% of atoms held. It has (111) terraces three atoms wide, between (100) steps. In rev-vdW-DF2's tests of this slab with Cl, CO and an adatom, a finer k-mesh than the energies' moved an energy of adsorption by up to 0.02 eV (1.3%), a wider cell (where the site was the same) by 0.006 eV (0.4%), and more held layers by 0.03 eV (1.7%), where the percentages are of those energies' mean size. The clean slab has no moment in rev-vdW-DF2, but r²SCAN+rVV10 has a magnetic state that is 2 meV an atom lower, which isn't used.", "method": "Plane-wave PAW DFT in our DFT code. rev-vdW-DF2 made the structures and vibrations, from starts that learned potentials proposed, and r²SCAN+rVV10, optB88-vdW and RPBE are single points on those structures. optB88-vdW is close kin to rev-vdW-DF2, so their agreement shows little, and RPBE has no dispersion, so it binds large fragments too weakly. A star marks what is adsorbed. Each fragment is alone in its cell on a clean face, where a film that grows is crowded and rough. Energies are electronic, with no zero-point energy unless they say so. The slab is Rh72, with its lowest 36 atoms held, in a cell of 1.07 nm² by 25 Å, with a dipole correction. Its k-mesh is 2×2 shifted for structures and 3×3 for energies, which are extrapolated from a Gaussian smearing of 0.2 eV. Each energy had a search for lower electronic states. rev-vdW-DF2's also tested for a magnet, and the other methods have spin only where it found one. Wavenumbers are with the slab held still, so by the reduced mass the stretch of a bond to one of its atoms is too low, by up to about half where that atom is much the lighter. Reactants and products are each at their lowest found, and apart, from runs that aren't among those timed here. Free molecules and solids were relaxed in rev-vdW-DF2 too, in cells and meshes of their own, and each method has one cutoff for them and the slab. Atoms count as bonded within 1.22 times the sum of their covalent radii plus 0.1 Å, and hollows of different stacking aren't told apart.", "search": "The learned potential PET-MAD began 18 scans and 40 guesses with the bonds half made, and refined the lowest, which it also tried at 24 other places. Another learned potential climbed from 32 copies of the lowest tops. DFT tried 4 of the lowest paths, and a lower one may exist. Moves between sites and conformers are taken to be faster than the step. One calculator jumped between all these structures, which is the likely cause of any warning on its trajectory's energy.", "known_errors": ["Against 15 barriers of small molecules on Ru, Rh, Ir and NiAl, derived from measurements (three are those of functionals that match molecular beams, one of them RPBE), the mean absolute error was 0.41 eV (46% of the mean size) in rev-vdW-DF2, 0.50 (55%) in r²SCAN+rVV10, 0.35 (39%) in optB88-vdW and 0.16 (18%) in RPBE. On average rev-vdW-DF2 put the 7 from the gas 0.56 eV (77%) too low, the 5 splittings on the surface 0.29 eV (31%) too low and the 3 recombinations 0.28 eV (22%) too high. In rev-vdW-DF2, 29 differences between them of over 0.2 eV (0.87 on average) were 58% off, and 86% had the right sign. So rev-vdW-DF2 missed our pass mark (0.2 eV and 25%, with differences under 50% off and 85% right in sign). RPBE met it. Trends between faces are barely tested. No measured case had a halogen, a precursor or a large ligand, or was on Mo or a silicide.", "A random 162 steps were searched again on PET-MAD alone, about three times as hard and from another seed. In rev-vdW-DF2 its top was over 0.1 eV lower (about 14% of a typical barrier) in 24, and that much higher in 11. Only 10 of the lower ones were converged saddles that lead to the products, and those were at most 0.5 eV lower.", "As a test of the program alone, VASP made r²SCAN+rVV10 single points on the same structures for 1099 steps of smaller fragments without spin. Its barriers differed from our DFT code's by a mean 0.004 eV (0.6% of their mean size), and by at most 0.03."], "outcome": "The top is a saddle that was converged on DFT's forces, with a negative curvature along its mode. DFT relaxations from its two sides gave the structures before and after it. Those could stop at 0.05 eV/Å, so either may be a shelf and no true minimum.", "top_above_the_reactants_eV": {"rev-vdW-DF2": 0.85, "r²SCAN+rVV10": 0.94, "optB88-vdW": 0.85, "RPBE": 0.9, "range": "0.09 eV, 10% of their mean size (0.09 eV without RPBE)"}, "top_above_the_free_molecule_eV": {"rev-vdW-DF2": -3.86, "r²SCAN+rVV10": -4.3, "optB88-vdW": -3.73, "RPBE": -2.69, "range": "1.61 eV, 44% of their mean size (0.57 eV without RPBE)", "signs": "agree"}, "reaction_energy_eV": {"rev-vdW-DF2": -0.29, "r²SCAN+rVV10": -0.37, "optB88-vdW": -0.28, "RPBE": -0.27, "range": "0.10 eV, 33% of their mean size (0.09 eV without RPBE)", "signs": "agree"}, "rates": {"about": "By transition-state theory, at kT/h over the highest in free energy of the top and the two sides, with no tunnelling, diffusion or count of equivalent paths. Where two fragments meet, a constant is per site, and is to be multiplied by both coverages. The adsorbate's atoms vibrate harmonically on a rigid slab, with imaginary modes and those under 50 cm⁻¹ raised to that, which understates the entropy of what is loosely bound.", "°C": [200, 300, 400], "forward": {"rev-vdW-DF2_zero_point_change_to_the_top_eV": -0.22, "rev-vdW-DF2_prefactor_over_the_top_at_300_°C_per_s": "9.1e+12", "log10_rate_constant_per_s": {"rev-vdW-DF2": [6.2, 7.4, 8.3], "r²SCAN+rVV10": [5.3, 6.7, 7.7], "optB88-vdW": [6.1, 7.4, 8.3], "RPBE": [5.6, 7.0, 7.9], "range": [0.9, 0.7, 0.6], "range_without_RPBE": [0.9, 0.7, 0.6]}}, "backward": {"rev-vdW-DF2_zero_point_change_to_the_top_eV": -0.07, "rev-vdW-DF2_prefactor_over_the_top_at_300_°C_per_s": "9.0e+12", "log10_rate_constant_per_s": {"rev-vdW-DF2": [1.5, 3.5, 5.0], "r²SCAN+rVV10": [-0.2, 2.1, 3.8], "optB88-vdW": [1.6, 3.6, 5.0], "RPBE": [1.2, 3.3, 4.8], "range": [1.8, 1.5, 1.2], "range_without_RPBE": [1.8, 1.5, 1.2]}}, "from_the_gas": {"about": "Of an ideal gas that is trapped at every collision, and then either leaves or takes this step, on 15 sites a nm².", "collisions_per_site_and_s_at_10_Pa": [10000.0, 9500.0, 8700.0], "log10_chance_per_collision": {"rev-vdW-DF2": [0.0, 0.0, 0.0], "r²SCAN+rVV10": [0.0, 0.0, 0.0], "optB88-vdW": [0.0, 0.0, 0.0], "RPBE": [0.0, 0.0, 0.0], "range": [0.0, 0.0, 0.0], "range_without_RPBE": [0.0, 0.0, 0.0]}}}, "in_rev-vdW-DF2": {"apart": {"CFCOH*": "C to 2 Rh (×2)", "H*": "H to 2 Rh", "CFCO*": "O to 1 Rh; C to 3 Rh; C to 2 Rh"}, "along_the_path": {"before": {"eV_against_the_top_on_the_structures_mesh": -0.85, "parting_O1–H2_Å": 0.98, "bonded": "C to 2 Rh (×2)"}, "top": {"eV_against_the_top_on_the_structures_mesh": 0.0, "parting_O1–H2_Å": 1.45, "bonded": "H to 1 Rh; C to 2 Rh (×2)"}, "after": {"eV_against_the_top_on_the_structures_mesh": -0.68, "parting_O1–H2_Å": 3.82, "bonded": "H to 3 Rh; C to 2 Rh (×2)"}}, "at_the_top": {"bonds_to_the_slab_Å": {"H2–Rh(s)": [1.71], "C3–Rh(s)": [2.1, 2.13], "C4–Rh(s)": [2.03, 2.08]}, "own_bonds_Å": {"O1–C3": 1.28, "C3–C4": 1.48, "C4–F5": 1.36}, "bader_charge_e": -0.44, "bader_charges_e": {"O1": -1.0, "H2": 0.21, "C3": 0.6, "C4": 0.37, "F5": -0.62}, "work_function_eV": {"clean": 5.15, "with_it": 5.52}, "d_band_centre_of_the_bonded_atoms_when_clean_eV": -1.76, "largest_move_of_a_slab_atom_Å": 0.13, "wavenumbers_cm-1": "1008i 126 132 204 260 315 327 411 468 515 728 885 963 1030 1400", "structure_Å": "O1 0.00 0.00 1.51; H2 -0.08 1.21 0.72; C3 0.10 -0.92 0.64; C4 1.13 -2.00 0.66; F5 1.92 -2.00 1.77; Rh(s) 0.17 2.20 -0.65; Rh(s) -0.14 -0.35 -1.36; Rh(s) -1.58 -2.07 0.01; Rh(s) 1.96 -2.04 -1.25; Rh(s) 0.50 -3.81 0.00"}}, "notes": ["No barrier was sought between the gas and its adsorbed state."], "run_times": ["a search for a fragment's poses with the learned potential PET-MAD (77 atoms): 465 s on 16 vCPUs (AMD EPYC).", "a search for a step's saddles with the learned potential PET-MAD (77 atoms): 561 s on 16 vCPUs (AMD EPYC).", "rev-vdW-DF2 search for a saddle and its ends in our DFT code, with the learned potential PET-MAD choosing the steps, 2 runs (77 atoms): 660 to 872 s each on 16 vCPUs (AMD EPYC).", "rev-vdW-DF2 relaxation of a slab in our DFT code (72 atoms): 34 s on 16 vCPUs (AMD EPYC).", "rev-vdW-DF2 single point on a slab in our DFT code, with a search for lower electronic states, 3 runs (72 to 77 atoms): 25 to 376 s each on 16 vCPUs (AMD EPYC).", "r²SCAN+rVV10 single point on a slab in our DFT code, with a search for lower electronic states, 2 runs (72 to 77 atoms): 122 to 152 s each on 16 vCPUs (AMD EPYC).", "optB88-vdW single point on a slab in our DFT code, with a search for lower electronic states, 2 runs (72 to 77 atoms): 38 to 79 s each on 16 vCPUs (AMD EPYC, Intel Xeon).", "RPBE single point on a slab in our DFT code, with a search for lower electronic states, 2 runs (72 to 77 atoms): 29 to 53 s each on 16 vCPUs (AMD EPYC).", "searches for saddles and their ends with a learned potential, and not DFT (77 atoms): 7 s on one shared H100.", "rev-vdW-DF2 force constants of an adsorbate by finite differences in our DFT code (77 atoms): 1,538 s on 16 vCPUs (Intel Xeon)."]}